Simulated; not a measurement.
{"step": "CH2NCH* → CH2N* + CH*", "face": "tetragonal MoSi₂(110)", "about": "Part of a network of reactions for the thermal atomic layer deposition of MoSi2 on itself. The slab was cut from the crystal at rev-vdW-DF2's lattice (a = 3.215, c = 7.867 Å), and is 6.8 Å thick, with its lowest 50% of atoms held and Mo and Si outermost. In rev-vdW-DF2 its surface energy is 8% above that of the lowest face that was tried, (112), at chemical potentials midway between those of the film's equilibria with its two neighbouring solids. In rev-vdW-DF2's tests of this slab with Cl, CO and an adatom, a finer k-mesh than the energies' moved an energy of adsorption by up to 0.005 eV (0.2%), a wider cell (where the site was the same) by 0.007 eV (0.3%), and more held layers by 0.04 eV (2.1%), where the percentages are of those energies' mean size. The film is taken to be this form of the crystal, though it may grow in another, or be amorphous.", "method": "Plane-wave PAW DFT in our DFT code. rev-vdW-DF2 made the structures and vibrations, from starts that learned potentials proposed, and r²SCAN+rVV10, optB88-vdW and RPBE are single points on those structures. optB88-vdW is close kin to rev-vdW-DF2, so their agreement shows little, and RPBE has no dispersion, so it binds large fragments too weakly. A star marks what is adsorbed. Each fragment is alone in its cell on a clean face, where a film that grows is crowded and rough. Energies are electronic, with no zero-point energy unless they say so. The slab is Mo28Si56, with its lowest 42 atoms held, in a cell of 1.25 nm² by 25 Å, with a dipole correction. Its k-mesh is 2×2 shifted for structures and 3×3 for energies, which are extrapolated from a Gaussian smearing of 0.2 eV. Each energy had a search for lower electronic states. rev-vdW-DF2's also tested for a magnet, and the other methods have spin only where it found one. Wavenumbers are with the slab held still, so by the reduced mass the stretch of a bond to one of its atoms is too low, by up to about half where that atom is much the lighter. Reactants and products are each at their lowest found, and apart, from runs that aren't among those timed here. Atoms count as bonded within 1.22 times the sum of their covalent radii plus 0.1 Å, and hollows of different stacking aren't told apart.", "search": "The learned potential PET-MAD began 18 scans and 40 guesses with the bonds half made, and refined the lowest, which it also tried at 24 other places. Another learned potential climbed from 32 copies of the lowest tops. DFT tried 4 of the lowest paths, and a lower one may exist. Moves between sites and conformers are taken to be faster than the step. One calculator jumped between all these structures, which is the likely cause of any warning on its trajectory's energy.", "known_errors": ["Against 15 barriers of small molecules on Ru, Rh, Ir and NiAl, derived from measurements (three are those of functionals that match molecular beams, one of them RPBE), the mean absolute error was 0.41 eV (46% of the mean size) in rev-vdW-DF2, 0.50 (55%) in r²SCAN+rVV10, 0.35 (39%) in optB88-vdW and 0.16 (18%) in RPBE. On average rev-vdW-DF2 put the 7 from the gas 0.56 eV (77%) too low, the 5 splittings on the surface 0.29 eV (31%) too low and the 3 recombinations 0.28 eV (22%) too high. In rev-vdW-DF2, 29 differences between them of over 0.2 eV (0.87 on average) were 58% off, and 86% had the right sign. So rev-vdW-DF2 missed our pass mark (0.2 eV and 25%, with differences under 50% off and 85% right in sign). RPBE met it. Trends between faces are barely tested. No measured case had a halogen, a precursor or a large ligand, or was on Mo or a silicide.", "A random 162 steps were searched again on PET-MAD alone, about three times as hard and from another seed. In rev-vdW-DF2 its top was over 0.1 eV lower (about 14% of a typical barrier) in 24, and that much higher in 11. Only 10 of the lower ones were converged saddles that lead to the products, and those were at most 0.5 eV lower.", "As a test of the program alone, VASP made r²SCAN+rVV10 single points on the same structures for 1099 steps of smaller fragments without spin. Its barriers differed from our DFT code's by a mean 0.004 eV (0.6% of their mean size), and by at most 0.03."], "outcome": "The top is a saddle that was converged on DFT's forces, with a negative curvature along its mode. DFT relaxations from its two sides gave the structures before and after it. Those could stop at 0.05 eV/Å, so either may be a shelf and no true minimum.", "top_above_the_reactants_eV": {"rev-vdW-DF2": 0.92, "r²SCAN+rVV10": 1.0, "optB88-vdW": 0.9, "RPBE": 0.91, "range": "0.10 eV, 11% of their mean size (0.10 eV without RPBE)"}, "reaction_energy_eV": {"rev-vdW-DF2": -1.31, "r²SCAN+rVV10": -1.52, "optB88-vdW": -1.34, "RPBE": -1.28, "range": "0.24 eV, 18% of their mean size (0.21 eV without RPBE)", "signs": "agree"}, "rates": {"about": "By transition-state theory, at kT/h over the highest in free energy of the top and the two sides, with no tunnelling, diffusion or count of equivalent paths. Where two fragments meet, a constant is per site, and is to be multiplied by both coverages. The adsorbate's atoms vibrate harmonically on a rigid slab, with imaginary modes and those under 50 cm⁻¹ raised to that, which understates the entropy of what is loosely bound.", "°C": [200, 300, 400], "forward": {"rev-vdW-DF2_zero_point_change_to_the_top_eV": -0.09, "rev-vdW-DF2_prefactor_over_the_top_at_300_°C_per_s": "1.6e+13", "log10_rate_constant_per_s": {"rev-vdW-DF2": [4.2, 5.9, 7.0], "r²SCAN+rVV10": [3.4, 5.2, 6.5], "optB88-vdW": [4.5, 6.1, 7.2], "RPBE": [4.4, 6.0, 7.1], "range": [1.1, 0.9, 0.7], "range_without_RPBE": [1.1, 0.9, 0.7]}}, "backward": {"rev-vdW-DF2_zero_point_change_to_the_top_eV": -0.06, "rev-vdW-DF2_prefactor_over_the_top_at_300_°C_per_s": "1.3e+13", "log10_rate_constant_per_s": {"rev-vdW-DF2": [-10.1, -6.0, -3.1], "r²SCAN+rVV10": [-13.2, -8.5, -5.3], "optB88-vdW": [-10.1, -6.0, -3.1], "RPBE": [-9.6, -5.6, -2.8], "range": [3.6, 2.9, 2.5], "range_without_RPBE": [3.1, 2.5, 2.2]}}}, "in_rev-vdW-DF2": {"apart": {"CH2NCH*": "C to 1 Mo and 1 Si; N to 1 Mo and 1 Si; C to 1 Mo", "CH2N*": "C to 1 Mo; N to 1 Mo and 2 Si", "CH*": "C to 2 Mo and 2 Si"}, "along_the_path": {"before": {"eV_against_the_top_on_the_structures_mesh": -0.94, "parting_C1–N3_Å": 1.48, "bonded": "C to 1 Mo and 1 Si; N to 1 Mo and 1 Si; C to 1 Mo"}, "top": {"eV_against_the_top_on_the_structures_mesh": 0.0, "parting_C1–N3_Å": 2.16, "bonded": "C to 1 Mo and 1 Si; N to 1 Mo and 1 Si; C to 1 Mo"}, "after": {"eV_against_the_top_on_the_structures_mesh": -1.7, "parting_C1–N3_Å": 2.89, "bonded": "C to 2 Mo and 2 Si; N to 1 Mo and 2 Si; C to 1 Mo"}}, "at_the_top": {"bonds_to_the_slab_Å": {"C1–Si(s)": [1.86], "C1–Mo(s)": [2.05], "N3–Si(s)": [1.77], "N3–Mo(s)": [2.19], "C4–Mo(s)": [2.27]}, "own_bonds_Å": {"C1–H2": 1.1, "N3–C4": 1.37, "C4–H5": 1.1, "C4–H6": 1.1}, "bader_charge_e": -2.16, "bader_charges_e": {"C1": -1.06, "H2": 0.08, "N3": -1.47, "C4": 0.23, "H5": 0.04, "H6": 0.02}, "work_function_eV": {"clean": 4.45, "with_it": 4.33}, "d_band_centre_of_the_bonded_atoms_when_clean_eV": -0.11, "largest_move_of_a_slab_atom_Å": 0.23, "wavenumbers_cm-1": "254i 143 233 313 395 467 497 591 602 684 767 868 1074 1210 1417 2903 3014 3025", "structure_Å": "C1 0.00 0.00 1.30; H2 0.33 -0.06 2.35; N3 -1.58 -1.46 1.43; C4 -1.91 -2.60 2.13; H5 -1.16 -2.95 2.85; H6 -2.96 -2.74 2.45; Si(s) 0.45 -1.26 0.01; Mo(s) -0.51 1.45 -0.04; Si(s) -2.33 -0.49 0.15; Mo(s) -1.40 -3.09 -0.03"}}, "run_times": ["a search for a fragment's poses with the learned potential PET-MAD (90 atoms): 507 s on 16 vCPUs (AMD EPYC).", "a search for a step's saddles with the learned potential PET-MAD (90 atoms): 1,702 s on 16 vCPUs (Intel Xeon).", "rev-vdW-DF2 search for a saddle and its ends in our DFT code, with the learned potential PET-MAD choosing the steps, 2 runs (90 atoms): 340 to 1,044 s each on 16 vCPUs (AMD EPYC).", "rev-vdW-DF2 relaxation of a slab in our DFT code (84 atoms): 23 s on 16 vCPUs (AMD EPYC).", "rev-vdW-DF2 single point on a slab in our DFT code, with a search for lower electronic states, 3 runs (84 to 90 atoms): 23 to 496 s each on 16 vCPUs (AMD EPYC, Intel Xeon).", "r²SCAN+rVV10 single point on a slab in our DFT code, with a search for lower electronic states, 2 runs (84 to 90 atoms): 89 to 166 s each on 16 vCPUs (AMD EPYC).", "optB88-vdW single point on a slab in our DFT code, with a search for lower electronic states, 2 runs (84 to 90 atoms): 34 to 65 s each on 16 vCPUs (AMD EPYC).", "RPBE single point on a slab in our DFT code, with a search for lower electronic states, 2 runs (84 to 90 atoms): 26 to 37 s each on 16 vCPUs (AMD EPYC).", "searches for saddles and their ends with a learned potential, and not DFT (90 atoms): 20 s on one shared H100.", "rev-vdW-DF2 force constants of an adsorbate by finite differences in our DFT code (90 atoms): 909 s on 16 vCPUs (Intel Xeon)."]}